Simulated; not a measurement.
{"formula": "BiIn2GaS6", "space_group": "P2_1/m", "property": "point defect", "of": {"defect": "Ga on In's site", "site": ["In", "2e", 0.2401, 0.25, 0.7764]}, "method": {"name": "r²SCAN+rVV10 supercell at one k-point, searched from several starting structures in PBEsol, corrected for its size, and set against HSE06's band edges", "program": "VASP 6.6.1, with our DFT code for the band edges and the permittivity, and pydefect 0.10.1 for the correction", "known_error": "This sort of defect wasn't checked systematically, but donors' levels deeper than 0.1 eV were 0.4 eV from measured ones on average, and anion vacancies' 0.6 eV, and localised holes were up to 0.8 eV too deep; formation energies were 0.5 eV off for Schottky and Frenkel pairs, nearly all in halides, and a like calculation of neutral oxygen vacancies was 0.8 eV off."}, "notes": ["Charges from +2 to −2 were calculated, in a supercell of 60 atoms whose images lie 11.2 Å apart. There, at one mean-value k-point, away from Γ, VASP relaxed 17 defect structures with PBEsol, and then, with r²SCAN+rVV10, the best at each charge that the defect held. A relaxation stops, often at its first step in the second functional, once it is predicted to gain under 4 meV more in the first or 8 meV in the second, and that gain is counted. One that runs out of steps may have up to 50 meV left. The size correction (after Kumagai and Oba) uses a static permittivity of 13 to 25 by axis. Of two sites it is on the one that is lowest at a charge of 0, by 0.04 eV in PBEsol. Its other charges were started only there, and on another site its levels may differ.", "The remaining notes are on the crystal's structure and ground state.", "Without spin–orbit coupling, the gap in r²SCAN+rVV10 of a compound of Pb, Bi or Po can be far wider than the real one, as it is in PbTe and Bi₂Te₃.", "With spin–orbit coupling a gap in r²SCAN+rVV10 is usually too narrow, so it needn't be nearer the real one than the gap without."], "caution": "Some of these results are doubtful; see the notes after them.", "values": {"host_band_gap_eV": 2.72, "stable_charges": [1, 0, -1], "transition_levels": [{"charges": "+1/0", "above_valence_band_eV": 0.1, "below_conduction_band_eV": 2.62, "kind": "hole localised at the defect"}, {"charges": "0/-1", "above_valence_band_eV": 2.63, "below_conduction_band_eV": 0.08}], "formation_energy_with_fermi_level_at_valence_band_top_eV": {"+2": 0.75, "+1": 0.29, "0": 0.39, "-1": 3.02}, "formation_energy_with_fermi_level_in_mid_gap_eV": 0.39, "growth_for_these_energies": {"favours_the_defect": "most", "chemical_potentials_from_elements_at_0_K_eV": {"Ga": -2.04, "In": -1.99}, "in_equilibrium_with": ["solid Bi₂S₃ from the Materials Project", "solid Ga₂S₃ from the Materials Project"]}, "opposite_growth": {"chemical_potentials_from_elements_at_0_K_eV": {"Ga": -0.95, "In": -0.77}, "in_equilibrium_with": ["solid BiInS₃ (structure by analogy)", "solid In₂S₃ from the Materials Project"], "adds_to_formation_energy_eV": 0.14}, "unpaired_electrons": {"+1": 1, "0": 0, "-1": 1}}, "structure": {"cell": {"a": 11.186, "b": 3.8, "c": 12.283, "beta": 116.81}, "sites": [["Bi", "2e", 0.0936, 0.25, 0.388], ["In", "2e", 0.2401, 0.25, 0.7764], ["In", "2e", 0.4498, 0.25, 0.3563], ["Ga", "2e", 0.6666, 0.25, 0.9058], ["S", "2e", 0.0109, 0.25, 0.7803], ["S", "2e", 0.2381, 0.25, 0.1309], ["S", "2e", 0.4584, 0.25, 0.7336], ["S", "2e", 0.6418, 0.25, 0.0769], ["S", "2e", 0.656, 0.25, 0.5688], ["S", "2e", 0.8593, 0.25, 0.396]], "relaxed_in": "r²SCAN+rVV10", "starting_structure": "a calculated one from the Materials Project"}, "ground_state": {"method": "r²SCAN+rVV10", "program": "our DFT code", "energy_above_hull_meV_per_atom": 0, "magnetic_order": "none"}, "notes_on_the_results": {"notes": ["Aligned by the mean electrostatic potential, HSE06's valence-band top lies 0.33 eV below r²SCAN+rVV10's, and its conduction-band bottom 0.17 eV above r²SCAN+rVV10's, whose gap is 2.22 eV with the supercell's settings. These values leave out spin–orbit coupling, which narrows the ground state's gap by 0.31 eV. Unless it is said below, a deep level stays put while those edges move, so its depth changes by that edge's shift.", "At the level (+1/0) the hole is localised on a pair of S that were 3.60 Å apart. Its energy is taken from the orbital that it empties, in the distorted cell with that orbital filled, since r²SCAN would spread it out, and moves with the valence-band top from r²SCAN to HSE06.", "At a charge of 0, it has 6 S at 2.39 to 2.69 Å, where In had 6 S at 2.54 to 2.72 Å. At a charge of −1, with one unpaired electron and 41% of the atoms' spin on one Ga, it has 6 S at 2.46 to 2.84 Å, where In had 6 S at 2.54 to 2.72 Å. At a charge of +1 the defect has the localised hole. It is shared by two S, which close from 3.60 to 3.35 Å and hold 32% and 28% of its orbital. Farther out, one Ga at 5.76 Å moves most, by 0.34 Å.", "At a charge of +2 it or the atoms near it can rearrange, but the best such structure that was found misses being stable by 0.46 eV where it comes nearest: it has 5 S at 2.26 to 2.56 Å, where In had 6 S at 2.54 to 2.72 Å (of which 1 S is now 3.41 Å away), and lies 0.8 Å off the site, and one S atom has moved 0.9 Å towards the defect's site, and two S have formed a bond of 2.20 Å.", "These further numbers aren't settled. The distortion that traps the hole costs 0.43 eV, so that its light would peak at 2.19 eV.", "These numbers aren't settled, and are only for information. With the Fermi level at the valence-band top, the formation energy came out at 5.85 eV at a charge of −2.", "The level (0/−1) lies inside r²SCAN's own conduction band, and would leave the gap if it moved with that edge to HSE06's. The level (+1/0) lies so near the valence-band top that the charge +1 may not be stable. The level (0/−1) lies so near the conduction-band bottom that the charge −1 may not be stable. An electron that might trap itself beside it wasn't sought. Only the nearest neighbours are listed, so longer bonds may be left out. In such a compound of Bi, HSE06's gap may be too wide as well as too narrow, and the levels' depths err with it. The edges' error also passes into the formation energies of charged states, and of those with a shallow or localised carrier."]}, "run_times": {"this_property": ["Our DFT code, r²SCAN single point, 2 runs (20 atoms): 8 s (24 k-points) and 22 s (84 k-points) on 4 vCPUs (AMD EPYC 9R45).", "Our DFT code, r²SCAN single point with band energies, 5 runs (20 atoms): from 17 s (24 k-points, bands at 45 k-points) to 27 s (24 k-points, bands at 57 k-points) on 4 vCPUs, summing to 1.8 min.", "Our DFT code, HSE06 single point with band energies (20 atoms, 20 k-points, bands at 5 k-points): 2.4 min on 32 vCPUs (AMD EPYC).", "Our DFT code, r²SCAN DFPT Γ-point phonons, permittivity and Born charges with their ground state (20 atoms, 40 k-points, further k-points of its own for the field's response): 2.2 min on 16 vCPUs (Intel Xeon).", "pydefect, finite-size charge corrections, 20 runs: 2 to 7 s each on 4 vCPUs, summing to 63 s.", "Its runs, timed or not, include those on the perfect crystal, and any on an element, but not those behind its hull of competing phases."]}}